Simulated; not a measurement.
{"formula": "CuPdSe2", "space_group": "P-1", "property": "relaxed structure and formation energy", "method": {"name": "r²SCAN", "program": "dft", "known_error": "On compounds other than oxides and halides in our tests, it missed measured formation enthalpies by 0.06 eV per atom and volumes by 1.6% on average. Its competing phases and elements may have used any of our builds. Put on one zero, their energies agreed within 0.13 meV per atom in nine of ten, but about one magnetic run in fifty ended in another state."}, "notes": ["The hull is built from a list of measured and predicted phases of these elements, in the same method. Most of those were relaxed by a learned potential and then loosely by DFT, which in a few left the potential's cell as it was.", "In our tests the cohesive energies of 22 transition metals missed by 0.4 eV per atom on average, and a compound carries its elements' errors in proportion.", "The states at the Fermi level are averaged over about 0.1 eV.", "A label such as Pd1 counts that element's sites, in the structure's order.", "The formation energy is relative to fcc Cu, fcc Pd (ferromagnetic in r²SCAN, unlike the real metal; the moments lower that metal by about 10 meV per Pd atom) and trigonal Se.", "Our list of phases has no other structure of this formula, so none was compared."], "structure": {"cell": {"a": 5.196, "b": 5.699, "c": 6.122, "alpha": 84.51, "beta": 68.6, "gamma": 82.19}, "sites": [["Cu", "2i", 0.2089, 0.119, 0.5136], ["Pd", "1a", 0, 0, 0], ["Pd", "1h", 0.5, 0.5, 0.5], ["Se", "2i", 0.0268, 0.692, 0.7304], ["Se", "2i", 0.4496, 0.148, 0.7691]], "relaxed_in": "r²SCAN", "before_relaxation": {"source": "a calculated one from the Alexandria database", "space_group": "P-1", "cell": {"a": 5.08, "b": 5.776, "c": 6.227, "alpha": 85.56, "beta": 69.1, "gamma": 82.64}, "sites": [["Cu", "2i", 0.2267, 0.0988, 0.5178], ["Pd", "1a", 0, 0, 0], ["Pd", "1h", 0.5, 0.5, 0.5], ["Se", "2i", 0.0179, 0.7034, 0.7221], ["Se", "2i", 0.4539, 0.1685, 0.7838]]}}, "values": {"formation_energy_eV_per_atom": -0.182, "energy_above_hull_meV_per_atom": 114, "cohesive_energy_eV_per_atom": 3.44, "band_gap_eV": 0.0, "states_at_fermi_level_per_eV_per_atom": 0.44, "unenhanced_sommerfeld_coefficient_mJ_per_K2_per_mol_of_atoms": 1.04, "density_g_per_cm3": 6.52, "volume_Å3_per_atom": 20.88, "magnetic_order": "none", "dimensions_of_bonding": 3, "is_polar": false, "nearest_neighbours_Å": {"Cu–Se": 2.36, "Pd–Se": 2.45}, "neighbours": {"Cu": "4 Se (2 at 2.36, 1 at 2.45 and 1 at 2.77 Å), 1 Cu at 2.77 Å and 2 Pd at 2.79 and 2.82 Å [CuSe₄, with angles of 81 to 149°]", "Pd1": "4 Se (2 at 2.46 and 2 at 2.48 Å) and 2 Cu at 2.82 Å", "Pd2": "4 Se (2 at 2.45 and 2 at 2.50 Å) and 2 Cu at 2.79 Å", "Se1": "2 Cu at 2.36 and 2.77 Å and 2 Pd at 2.48 and 2.50 Å", "Se2": "2 Cu at 2.36 and 2.45 Å and 2 Pd at 2.45 and 2.46 Å"}, "lowest_mixture_of_other_formulas": [{"formula": "CuSe", "space_group": "P-3m1", "share_of_atoms": 0.5, "formation_energy_eV_per_atom": -0.203, "structure_is_from": "our own calculations"}, {"formula": "PdSe", "space_group": "P4_2/m", "share_of_atoms": 0.5, "formation_energy_eV_per_atom": -0.389, "structure_is_from": "the Materials Project"}], "energy_above_that_mixture_meV_per_atom": 114}, "notes_on_the_results": {"notes": ["DFT reaches this structure both by itself and after a learned potential has taken the relaxation's first steps. No distortion of lower symmetry was looked for, except any that an order of spins or orbitals brings, so the crystal may be unstable against one.", "Through its 4 Se, Cu shares edges with 2 Cu and 2 Pd, and corners with 4 Pd. Through its 4 Se, each Pd shares edges with 2 Cu, and corners with 4 Cu and 4 Pd (Pd–Se–Pd 117 to 124°).", "No lower state came from starting with parallel or opposed spins."]}, "run_times": {"relaxation_and_ground_state": ["The learned potential PET-MAD, first guess at the structure, which DFT may not use (8 atoms): 18 s on 4 vCPUs (AMD EPYC).", "r²SCAN single point, 7 runs (8 atoms): from 19 s (224 k-points, light settings) to 28 s (60 k-points, spin-polarised) on 4 vCPUs, summing to 2.7 min.", "r²SCAN single point, 9 runs: from 9 s (8 atoms, 210 k-points, spin-polarised, light settings) to 48 s (16 atoms, 112 k-points, spin-polarised, light settings) on 16 vCPUs, summing to 4.0 min.", "r²SCAN relaxation, 4 runs (8 atoms): from 12 s (96 k-points, 5 steps) to 69 s (270 k-points, 14 steps) on 16 vCPUs, summing to 2.0 min.", "r²SCAN single point with band energies (8 atoms, 280 k-points, bands at 699 k-points): 22 s on 16 vCPUs (AMD EPYC).", "Together these used 1.9 vCPU-hours."]}}